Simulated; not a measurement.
{"formula": "CaV2O6", "space_group": "C2/c", "property": "effective masses", "method": {"name": "r²SCAN without spin–orbit coupling or phonons, as the bare bands' conductivity masses, averaged over each edge's carriers at 300 K", "program": "The DFT code and BoltzTraP2 26.3.1"}, "notes": ["A carrier's mass is the harmonic mean over directions.", "The distance to the next band is the least at one k-point, among the states within 0.1 eV of the edge.", "Coordinates of k are in the reciprocal axes of the conventional cell.", "The remaining notes are on the crystal's structure and ground state.", "In our tests on thirteen oxides of pentavalent V, the gap in r²SCAN was from 13% narrower than the measured one to 30% wider, and more often wider."], "caution": "Some of these results are doubtful; see the notes after them.", "values": {"electron_mass_mₑ": 3.4, "electron_masses_by_direction_mₑ": {"at 3° from c": 1.8, "along b": 4.2, "at 3° from the normal to the bc plane": 12}, "electron_density_of_states_mass_mₑ": 5.7, "effective_density_of_conduction_states_at_300_K_per_cm3": 3.4e+20, "conduction_bottom_at": "near k = (0.22, 0, 0.45)", "distance_to_the_next_conduction_band_eV": 0.0, "hole_mass_mₑ": 6.8, "hole_masses_by_direction_mₑ": {"along b": 4.8, "at 8° from a": 5.2, "at 8° from the normal to the ab plane": 25}, "hole_density_of_states_mass_mₑ": 11, "effective_density_of_valence_states_at_300_K_per_cm3": 8.7e+20, "valence_top_at": "Γ", "distance_to_the_next_valence_band_eV": 0.0}, "structure": {"cell": {"a": 10.572, "b": 9.799, "c": 5.902, "beta": 109.81}, "sites": [["Ca", "4e", 0, 0.1074, 0.25], ["V", "8f", 0.2011, 0.4204, 0.2384], ["O", "8f", 0.1311, 0.0672, 0.6533], ["O", "8f", 0.1397, 0.4968, 0.4537], ["O", "8f", 0.1551, 0.2601, 0.2099]], "relaxed_in": "r²SCAN", "starting_structure": "a calculated one from the Alexandria database"}, "ground_state": {"method": "r²SCAN", "program": "dft", "energy_above_hull_meV_per_atom": 7, "magnetic_order": "none"}, "notes_on_the_results": {"notes": ["The remaining notes are on the crystal's structure and ground state.", "The crystal lies 7 meV per atom above another structure of this formula, one from the Materials Project in space group C2/m."], "on_the_method": {"known_error": "We have no test on bands as narrow as its electrons' and holes', whose masses depend strongly on the functional, and whose real carriers often hop as small polarons."}}, "run_times": {"this_property": ["r²SCAN single point with band energies, 5 runs (18 atoms, 36 k-points): from 8 s (bands at 54 k-points) to 18 s (bands at 320 k-points) on 16 vCPUs (AMD EPYC), summing to 67 s.", "r²SCAN single point with band energies, 2 runs (18 atoms, 36 k-points): 9 s (bands at 2 k-points) and 11 s (bands at 12 k-points) on 4 vCPUs (AMD EPYC).", "BoltzTraP2, band interpolation and Boltzmann transport (18 atoms, 12 bands, 586 irreducible k-points): 26 s on 4 vCPUs (Intel Xeon).", "Together these used 21 vCPU-minutes."]}}